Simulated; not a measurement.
{"formula": "Ba3IrIn2", "space_group": "C2/c", "property": "plasma frequency and Fermi velocity", "method": {"name": "r²SCAN", "program": "The DFT code and BoltzTraP2 26.3.1", "known_error": "In our tests on 28 metals, its plasma frequencies missed the measured ones by 13% in the median and were mostly too high, most of all in the magnets Fe and FeSn, at 1.7 and 2.6 times the measured."}, "notes": ["BoltzTraP2 interpolated the bands from 928 irreducible k-points. The sums over the Fermi surface are at 300 K, without spin–orbit coupling. The plasma frequency is Drude's, unscreened. All electrons are taken to have one mean free path λ, which isn't calculated. Correlations that make electrons heavier are left out."], "structure": {"cell": {"a": 11.602, "b": 10.997, "c": 7.418, "beta": 107.29}, "sites": [["Ba", "4e", 0, 0.0627, 0.25], ["Ba", "8f", 0.1501, 0.3817, 0.0431], ["Ir", "4e", 0, 0.7901, 0.25], ["In", "8f", 0.1589, 0.2851, 0.5773]], "relaxed_in": "r²SCAN", "starting_structure": "a calculated one from the Alexandria database"}, "values": {"plasma_frequency_eV": 2.07, "rms_fermi_velocity_1e5_m_per_s": 2.9, "resistivity_times_mean_free_path_1e-16_ohm_m2": 35.9, "lowest_plasma_frequency_eV": 1.38, "highest_plasma_frequency_eV": 2.9, "resistivity_times_mean_free_path_along_best_axis_1e-16_ohm_m2": 20.0, "resistivity_times_mean_free_path_along_worst_axis_1e-16_ohm_m2": 65.3}, "ground_state": {"method": "r²SCAN", "program": "dft", "energy_above_hull_meV_per_atom": 89, "magnetic_order": "none"}, "notes_on_the_results": {"notes": ["The plasma frequency is 2.90 eV at 5° from [10−1], 1.60 along b and 1.38 at 22° from the normal to the ab plane, with a root mean square of 2.07. On their own k-mesh, these sums have 0.74 states per eV and atom at the Fermi level.", "The resistivity times λ is 20.0 × 10⁻¹⁶ Ω m² at 5° from [10−1], 54.3 along b and 65.3 at 23° from the normal to the ab plane, with a harmonic mean of 35.9."]}, "run_times": {"this_property": ["r²SCAN single point with band energies, 7 runs (12 atoms, 96 k-points): from 13 s (bands at 124 k-points) to 92 s (bands at 928 k-points) on 16 vCPUs, summing to 5.4 min.", "BoltzTraP2, band interpolation and Boltzmann transport, 4 runs (12 atoms, 6 bands): from 2 s (55 irreducible k-points) to 5 s (928 irreducible k-points) on 4 vCPUs (Intel Xeon), summing to 12 s.", "Together these used 87 vCPU-minutes."]}}